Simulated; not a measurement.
{"formula": "AgC5O3NH4S", "space_group": "C2", "property": "relaxed structure and formation energy", "method": {"name": "r²SCAN+rVV10", "program": "dft", "known_error": "On molecular and organic crystals with hydrogen in our tests, none with a Hubbard U, it put 14 formation energies 0.1 eV per atom below their measured enthalpies, and made volumes 5% too small, on average. Its competing phases and elements may have used any of our builds. Put on one zero, their energies agreed within 0.13 meV per atom in nine of ten, but about one magnetic run in fifty ended in another state."}, "notes": ["The hull is built from a list of measured and predicted phases of these elements, in the same method. Most of those were relaxed by a learned potential and then loosely by DFT, which in a few left the potential's cell as it was.", "In our tests the cohesive energies of 22 transition metals missed by 0.4 eV per atom on average, and a compound carries its elements' errors in proportion.", "The formation energy leaves out zero-point energy, which matters with so much hydrogen.", "An organic compound can lie far above the hull and still keep, since its bonds change only over high barriers.", "A label such as Ag1 counts that element's sites, in the structure's order.", "The formation energy is relative to fcc Ag, graphite, O₂ molecules, N₂ molecules, H₂ molecules and orthorhombic S₈.", "Our list of phases has no other structure of this formula, so none was compared.", "r²SCAN+rVV10 puts Cu's and Ag's filled d levels too high, so such a compound's gap is typically 0.6 to 1.1 eV too narrow, and can close."], "structure": {"cell": {"a": 14.829, "b": 5.332, "c": 7.956, "beta": 95.23}, "sites": [["Ag", "2a", 0, 0, 0], ["Ag", "2b", 0, 0.1071, 0.5], ["C", "4c", 0.1434, 0.2584, 0.2575], ["C", "4c", 0.165, 0.8707, 0.3848], ["C", "4c", 0.2174, 0.5429, 0.7646], ["C", "4c", 0.2278, 0.2491, 0.1952], ["C", "4c", 0.2498, 0.3485, 0.6707], ["O", "4c", 0.0474, 0.6415, 0.6889], ["O", "4c", 0.0889, 0.2583, 0.8448], ["O", "4c", 0.1078, 0.6678, 0.9853], ["N", "4c", 0.1132, 0.075, 0.3532], ["H", "4c", 0.0988, 0.4172, 0.2314], ["H", "4c", 0.1358, 0.7252, 0.4582], ["H", "4c", 0.2092, 0.1828, 0.6425], ["H", "4c", 0.2499, 0.9005, 0.8817], ["S", "4c", 0.105, 0.528, 0.8264]], "relaxed_in": "r²SCAN+rVV10", "before_relaxation": {"source": "a measured one from the Crystallography Open Database", "space_group": "C2", "cell": {"a": 15.089, "b": 5.41, "c": 8.034, "beta": 93.31}, "sites": [["Ag", "2a", 0, 0, 0], ["Ag", "2b", 0, 0.1204, 0.5], ["C", "4c", 0.1472, 0.2625, 0.2601], ["C", "4c", 0.1653, 0.8803, 0.3861], ["C", "4c", 0.217, 0.5458, 0.7642], ["C", "4c", 0.2307, 0.249, 0.1961], ["C", "4c", 0.2494, 0.3559, 0.6702], ["O", "4c", 0.0508, 0.6385, 0.6935], ["O", "4c", 0.0892, 0.2666, 0.8484], ["O", "4c", 0.1056, 0.6679, 0.9835], ["N", "4c", 0.1156, 0.0808, 0.3554], ["H", "4c", 0.1113, 0.4038, 0.2361], ["H", "4c", 0.1417, 0.7492, 0.4486], ["H", "4c", 0.2147, 0.2129, 0.6447], ["H", "4c", 0.2488, 0.8765, 0.8733], ["S", "4c", 0.1052, 0.5287, 0.8284]]}}, "values": {"formation_energy_eV_per_atom": -0.326, "energy_above_hull_meV_per_atom": 286, "cohesive_energy_eV_per_atom": 4.82, "band_gap_eV": 2.52, "gap_is_direct": false, "least_direct_gap_eV": 2.56, "density_g_per_cm3": 2.82, "volume_Å3_per_atom": 10.44, "magnetic_order": "none", "dimensions_of_bonding": 2, "is_polar": true, "nearest_neighbours_Å": {"C–H": 1.08, "C–N": 1.34, "C–C": 1.38, "O–S": 1.46, "Ag–N": 2.14, "Ag–O": 2.34}, "neighbours": {"Ag1": "4 O (2 at 2.34 and 2 at 2.40 Å) [AgO₄, with angles of 85, 90, 108 and 151°]", "Ag2": "2 N at 2.14 Å (171° apart) and 4 O (2 at 2.95 and 2 at 3.04 Å) [2 more O at 3.27 Å]", "C1 and C2": "1 H at 1.08 Å, 1 N at 1.34 Å and 1 C at 1.38 to 1.39 Å (N–C–C 122°)", "C3": "2 C at 1.39 Å (120° apart) and 1 S at 1.78 Å", "C4 and C5": "1 H at 1.08 Å and 2 C at 1.38 to 1.39 Å (C–C–C 118 to 119°)", "O1": "1 S at 1.46 Å and 1 Ag at 2.95 Å (S–O–Ag 146°)", "O2 and O3": "1 S at 1.46 to 1.47 Å and 1 Ag at 2.34 to 2.40 Å (S–O–Ag 117 to 137°)", "N": "2 C at 1.34 Å (119° apart) and 1 Ag at 2.14 Å", "H1, H2, H3 and H4": "1 C at 1.08 Å", "S": "3 O (2 at 1.46 and 1 at 1.47 Å) and 1 C at 1.78 Å"}, "shortest_distances_of_other_pairs_Å": {"Ag–C": 2.97}, "lowest_mixture_of_other_formulas": [{"formula": "NH4HCO3", "space_group": "Pccn", "share_of_atoms": 0.5, "formation_energy_eV_per_atom": -0.965, "structure_is_from": "the Materials Project"}, {"formula": "C", "share_of_atoms": 0.25}, {"formula": "AgS2", "space_group": "Pa-3", "share_of_atoms": 0.067, "formation_energy_eV_per_atom": -0.093, "structure_is_by_analogy": true}, {"formula": "Ag2S", "space_group": "P2_1/c", "share_of_atoms": 0.067, "formation_energy_eV_per_atom": -0.107, "structure_is_from": "the Materials Project"}, {"formula": "C3H3O3N3", "space_group": "C2/c", "share_of_atoms": 0.067, "formation_energy_eV_per_atom": -0.711, "structure_is_from": "the Materials Project"}, {"formula": "CO2", "space_group": "Pa-3", "share_of_atoms": 0.05, "formation_energy_eV_per_atom": -1.384, "structure_is_from": "the Materials Project"}], "energy_above_that_mixture_meV_per_atom": 286}, "measured": ["Measured at 173 K: a = 15.089 Å, b = 5.410 Å, c = 8.034 Å and β = 93.31° (Chemistry of Materials, 2005; COD 4000539). The relaxed volume is 4.3% smaller. In the measured cell, the relaxed fractional coordinates put every atom but H within 0.08 Å of its measured place, and every H within 0.22 Å. A measured place of H is often rough, above all where it was found with X-rays, which hardly see H and put it too near the atom that it is bonded to.", "Measured: volume 10.91 Å³/atom (173 K, diffraction)."], "notes_on_the_results": {"notes": ["DFT reaches this structure both by itself and after a learned potential has taken the relaxation's first steps. No distortion of lower symmetry was looked for, except any that an order of spins or orbitals brings, so the crystal may be unstable against one.", "Through its 4 O, Ag1 shares corners with 2 Ag (Ag–O–Ag 96°) and 4 S. Through its 4 O and 2 N, Ag2 shares corners with 2 Ag (Ag–O–Ag 96°) and 4 S. Through its 3 O, S shares corners with 4 Ag. That count leaves out C.", "The strongest bonds, judged by their lengths, form layers, and the shortest contact between those is O–H at 2.38 Å. Between atoms other than H it is Ag–O at 2.95 Å.", "No moments survive from a start with parallel spins.", "The band gap is indirect, from a point near k = (0, 0.35, 0.49) to the zone-boundary point k = (0.5, 0.5, 0). The least direct gap lies at the zone-boundary point k = (0.5, 0.5, 0). Here k is in the reciprocal axes of the conventional cell."]}, "run_times": {"relaxation_and_ground_state": ["The learned potential PET-MAD, first guess at the structure, which DFT may not use (30 atoms): 15 s on 4 vCPUs (Intel Xeon).", "r²SCAN+rVV10 single point, 2 runs (30 atoms, 30 k-points, spin-polarised): 11 to 15 s each on 16 vCPUs (AMD EPYC).", "r²SCAN+rVV10 relaxation, 4 runs (30 atoms): from 16 s (24 k-points, 9 steps) to 27 s (30 k-points, 12 steps) on 16 vCPUs (AMD EPYC), summing to 88 s.", "r²SCAN+rVV10 single point with band energies, 3 runs (30 atoms, 36 k-points): from 12 s (bands at 15 k-points) to 23 s (bands at 78 k-points) on 16 vCPUs (AMD EPYC), summing to 51 s.", "Together these used 45 vCPU-minutes."]}}